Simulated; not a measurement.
{"fragment": "CN", "formula": "CN", "face": "CoSi₂(111)", "about": "Part of a network of reactions for the thermal atomic layer deposition of CoSi2 on itself. The slab was cut from the crystal at rev-vdW-DF2's lattice (a = 5.349 Å), and is 10.7 Å thick, with its lowest 50% of atoms held and Si outermost. In rev-vdW-DF2 it had the lowest surface energy of 18 endings of 9 low-index faces that aren't polar, each in its smallest cell, at chemical potentials midway between those of the film's equilibria with its two neighbouring solids. In rev-vdW-DF2's tests of this slab with Cl, CO and an adatom, a finer k-mesh than the energies' moved an energy of adsorption by up to 0.02 eV (1.6%), a wider cell (where the site was the same) by 0.01 eV (1.2%), and more held layers by 0.09 eV (7.5%), where the percentages are of those energies' mean size.", "method": "Plane-wave PAW DFT. rev-vdW-DF2 made the structures and vibrations, from starts that learned potentials proposed, and r²SCAN+rVV10, optB88-vdW and RPBE are single points on those structures. optB88-vdW is close kin to rev-vdW-DF2, so their agreement shows little, and RPBE has no dispersion, so it binds large fragments too weakly. A star marks what is adsorbed. Each fragment is alone in its cell on a clean face, where a film that grows is crowded and rough. Energies are electronic, with no zero-point energy unless they say so. The slab is Co36Si72, with its lowest 54 atoms held, in a cell of 1.12 nm² by 27.5 Å, with a dipole correction. Its k-mesh is 2×2 shifted for structures and 3×3 shifted for energies, which are extrapolated from a Gaussian smearing of 0.2 eV. Each energy had a search for lower electronic states. rev-vdW-DF2's also tested for a magnet, and the other methods have spin only where it found one. Free molecules and solids were relaxed in rev-vdW-DF2 too, in cells and meshes of their own, and each method has one cutoff for them and the slab. Atoms count as bonded within 1.22 times the sum of their covalent radii plus 0.1 Å, and hollows of different stacking aren't told apart. Wavenumbers are with the slab held still, so by the reduced mass the stretch of a bond to one of its atoms is too low, by up to about half where that atom is much the lighter.", "search": "The learned potential PET-MAD relaxed 40 starts, which were made by docking it at random sites. It then tried 16 changes to the lowest. Another learned potential relaxed 48 more starts. DFT relaxed 4 of the proposed structures.", "known_errors": ["Against 9 binding energies of H, O and small molecules on Ru, Rh and Ir, derived from measurements, the mean absolute error was 0.33 eV (29% of the mean size) in rev-vdW-DF2, 0.49 (43%) in r²SCAN+rVV10, 0.33 (29%) in optB88-vdW and 0.29 (25%) in RPBE. In rev-vdW-DF2, all of them were too strong. RPBE's error is mostly that of NH₃ and two alkanes, which it binds too weakly or not at all. In rev-vdW-DF2, 7 differences between them of over 0.2 eV (0.61 on average) were 25% off, and 100% had the right sign. So rev-vdW-DF2 missed our pass mark (0.2 eV and 25%, with differences under 50% off and 85% right in sign). Trends between faces are barely tested. No measured case had a halogen, a precursor or a large ligand, or was on Mo or a compound.", "A random 75 early fragments were searched again, about three times as hard and from another seed. In rev-vdW-DF2 that found a state over 0.1 eV lower (3% of a mean formation energy) in 6 of them, by at most 0.8 eV. The larger ones among them had had about 50 to 65 starts on PET-MAD, where later ones have 112."], "formation_energy_eV": {"reaction": "CH4(g) + NH3(g) → CN* + 3.5 H2(g)", "rev-vdW-DF2": 2.51, "r²SCAN+rVV10": 2.69, "optB88-vdW": 2.43, "RPBE": 3.03, "range": "0.60 eV, 23% of their mean size (0.26 eV without RPBE)", "signs": "agree"}, "in_rev-vdW-DF2": {"bonded": "C to 1 Co and 1 Si; N to 1 Co and 1 Si", "bonds_to_the_slab_Å": {"C1–Si(s)": [1.88], "C1–Co(s)": [2.04], "N2–Si(s)": [1.88], "N2–Co(s)": [2.16]}, "own_bonds_Å": {"C1–N2": 1.23}, "bader_charge_e": -1.33, "bader_charges_e": {"C1": 0.11, "N2": -1.45}, "work_function_eV": {"clean": 5.15, "with_it": 5.11}, "d_band_centre_of_the_bonded_atoms_when_clean_eV": -1.26, "largest_move_of_a_slab_atom_Å": 0.18, "wavenumbers_cm-1": "212 313 322 357 409 1674", "poses_and_their_eV_above_it_on_the_structures_mesh": [["C to 1 Co and 1 Si; N to 1 Co and 1 Si", 0.0], ["C to 1 Co and 1 Si; N to 1 Si", 0.03], ["C to 1 Si", 0.36]], "structure_Å": "C1 0.00 0.00 1.23; N2 0.65 1.04 1.34; Co(s) 0.91 0.12 -0.60; Si(s) -1.10 -1.05 0.12; Si(s) 0.89 2.44 0.11"}, "run_times": ["a search for a fragment's poses with the learned potential PET-MAD (110 atoms): 173 s on 16 vCPUs (AMD EPYC).", "relaxations with a learned potential, and not DFT (110 atoms): 8 s on one shared H100.", "rev-vdW-DF2 relaxation of a slab, 5 runs (108 to 110 atoms): 32 to 129 s each on 16 vCPUs (AMD EPYC).", "rev-vdW-DF2 single point on a slab, with a search for lower electronic states, 4 runs (108 to 110 atoms): 19 to 391 s each on 16 vCPUs (AMD EPYC).", "r²SCAN+rVV10 single point on a slab, with a search for lower electronic states, 2 runs (108 to 110 atoms): 115 to 285 s each on 16 vCPUs (AMD EPYC).", "optB88-vdW single point on a slab, with a search for lower electronic states, 2 runs (108 to 110 atoms): 45 to 88 s each on 16 vCPUs (AMD EPYC).", "RPBE single point on a slab, with a search for lower electronic states, 2 runs (108 to 110 atoms): 34 to 63 s each on 16 vCPUs (AMD EPYC).", "rev-vdW-DF2 force constants of an adsorbate by finite differences in the DFT code (110 atoms): 346 s on 16 vCPUs (AMD EPYC)."]}